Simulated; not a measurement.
{"formula": "YB6", "space_group": "Pm-3m", "property": "the elastic constants, and the bulk, shear and Young's moduli", "method": {"name": "small strains, starting from the crystal as relaxed in revPBE", "program": "our DFT code", "run_in": "revPBE", "as_run": ["Our DFT code strained the relaxed crystal, in revPBE."], "in_general": "The cell is strained slightly along each independent direction, its atoms are relaxed, and the elastic constants are read from the stresses, in the ground state's own method and magnetic order. The moduli are Hill's means for a dense polycrystal at 0 K. They say how a perfect crystal gives at first, and nothing of when it yields or breaks. Our DFT code, VASP or ABINIT gives the forces and stresses, and our own scripts fit the constants to them. Outside our DFT code they also relax the atoms, and they correct VASP's stress for its cutoff."}, "notes": ["Our DFT code strained the relaxed crystal, in revPBE."], "caution": "Some of these results are doubtful; see the notes after them.", "values": {"bulk_modulus_in_GPa": 168, "shear_modulus_in_GPa": 75, "Young's_modulus_in_GPa": 196}, "structure": {"cell": {"a": 4.119}, "sites": [["Y", "1a", 0, 0, 0], ["B", "6f", 0.1988, 0.5, 0.5]], "relaxed_in": "revPBE", "starting_structure": "a calculated one from the Materials Project"}, "notes_on_the_results": {"notes": ["Elastic constants in GPa (atoms relaxed under strains of about 2%): C₁₁ = 444, C₁₂ = 29.2, C₄₄ = 31.8.", "A polycrystal, by Hill's mean: bulk modulus 168 GPa, shear modulus 75.0 GPa, Young's modulus 196 GPa, Poisson's ratio 0.31. The crystal is so anisotropic that the mean is only a rough guide, since Reuss's and Voigt's bounds put the shear modulus between 48.0 and 102 GPa."]}, "run_times": {"this_calculation": ["Our DFT code, revPBE relaxation in a fixed cell for the elastic constants, 2 runs (7 atoms, 17×17×17 k-mesh, 5 steps): 11 to 13 s each on 16 vCPUs (AMD EPYC)."]}}